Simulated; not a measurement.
{"formula": "FrAmBr6", "space_group": "R-3m", "property": "orbital make-up of the electronic states", "method": {"name": "r²SCAN+rVV10, with Löwdin's projections of the states", "program": "our DFT code", "known_error": "In our tests on 61 crystals, our DFT code and VASP agreed within 0.05 eV on a centre and 1 point on a share nine times in ten, but another choice of orbitals often changes a share by 10 to 60% of itself, and typically moves a centre by 0.1 eV, or by 0.3 for an early metal's d and 0.7 for a metal's p."}, "notes": ["Our DFT code projects the states on free atoms' orbitals, made orthogonal by Löwdin's method, and our own script averages over energy, so counts and shares are approximate.", "A shell's centre is the mean energy of the middle 80% of its filled states, over all its element's atoms, and its marks are the means around their 10% and 90% points. Its count includes its share of the bonds, so a formally empty shell has one too.", "Energies are from the valence-band top, and states are counted down to −12 eV, or −17 for Am 6d and Br 4p. A shell may have gaps between its marks, so its centre is a mean and needn't be a level. Weight in a distant band can pull a mark far out, and the centre too.", "In reality the 5f states of Am are much changed by spin–orbit coupling and by correlation, which are left out, so their figures are only a rough guide.", "The shares of the highest filled and the lowest empty state are means over any states that are degenerate with them. Those within 0.3 eV can differ, since a flatter band nearby can outweigh that state.", "The rest of the states lies in shells that aren't named, such as most elements' outer s, or in no orbital, as between the atoms. Most metals' empty p shells aren't projected on, so their neighbours' counts and shares take in part of that weight.", "The d shell of Am is wide enough to take in part of the neighbours' states, so its weight in the filled states can be too high.", "These states are calculated without spin–orbit coupling, which would split Br 4p, and could mix or swap the make-up of the band edges.", "The remaining notes are on the crystal's structure and ground state.", "Nearly all the compounds of Am and Fr from which the hull is built are copies of like elements' compounds, so a missing competing phase is likelier than usual.", "A partly filled 5f shell has several states in r²SCAN, and a calculation can end in one that is up to 0.1 eV per atom above the lowest, with another gap and another ranking of the magnetic orders. In our tests against measurement, r²SCAN bound trivalent americium too weakly, by about 0.8 eV for each Am atom, and tetravalent by 0.4. So it can make americium divalent where it really isn't.", "The ground state's moments on americium are the spins alone, without the orbital moments that spin–orbit coupling brings. In trivalent americium, the usual kind, the orbital moment cancels the spin, so americium may really have no moment.", "r²SCAN puts the filled 5f levels of americium too high and the empty ones too low, so the real gap may be much wider than r²SCAN's, as it was by 1.5 to 2 eV in our tests of three dioxides.", "The ground state's two gaps alone don't show whether spin–orbit coupling has inverted the bands.", "r²SCAN+rVV10 can choose the wrong magnetic order, or give one to a crystal that really has none."], "caution": "The crystal's structure or ground state is in some doubt; see the notes after the results.", "structure": {"cell": {"a": 10.439, "c": 9.413}, "sites": [["Fr", "3a", 0, 0, 0], ["Am", "3b", 0, 0, 0.5], ["Br", "18h", 0.1215, 0.8785, 0.6664]], "relaxed_in": "r²SCAN+rVV10", "starting_structure": "a guess, made by putting other elements into another crystal's structure, with its cell estimated from like compounds, by learned potentials and a fit to DFT's volumes"}, "values": {"filled_shells": {"Am 6d": {"electrons_per_atom": 2.4, "centre_eV": null, "lower_mark_eV": null, "upper_mark_eV": -1.6}, "Am 5f": {"electrons_per_atom": 6.1, "centre_eV": -1.49, "lower_mark_eV": -2.0, "upper_mark_eV": -0.7}, "Br 4p": {"electrons_per_atom": 5.2, "centre_eV": -1.55, "lower_mark_eV": -2.7, "upper_mark_eV": -0.5}}, "shares_within_0.3_eV_of_the_valence_band_top_percent": {"Br 4p": 93, "Am 5f": 7}, "shares_within_0.3_eV_of_the_conduction_band_bottom_percent": {"Br 4p": 56, "Am 5f": 41, "the rest": 2}, "shares_of_the_highest_filled_state_percent": {"Br 4p": 100}, "shares_of_the_lowest_empty_state_percent": {"Am 5f": 51, "Br 4p": 47, "the rest": 3}}, "ground_state": {"method": "r²SCAN+rVV10", "program": "our DFT code", "energy_above_hull_meV_per_atom": 134, "magnetic_order": "antiferromagnetic"}, "notes_on_the_results": {"notes": ["Part of Am 6d lies far down, among the s bands, which pull its lower mark down to −14.0 eV, and can pull its centre too, which comes out at −4.58 eV, so neither is given as a value.", "The remaining notes are on the crystal's structure and ground state.", "In its magnetic order, a distortion strains the crystal by up to 0.8% and shifts atoms by up to 0.04 Å, which is averaged out in the structure that is given."]}, "run_times": {"this_property": ["Our DFT code, r²SCAN+rVV10 single point with density of states (16 atoms, 60 k-points, 378-point k-mesh for the density of states, spin-polarised): 2.1 min on 16 vCPUs (Intel Xeon)."]}}